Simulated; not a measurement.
{"formula": "CsCr3V2Se8", "space_group": "C2/m", "property": "magnetic ground state among collinear orders", "method": {"name": "r²SCAN", "program": "dft", "known_error": "On insulators without a U in our tests, it told rightly whether a magnet has a net moment or is an antiferromagnet in 124 of 135, missed measured ordered moments by 0.4 μB on average, and gave an order to 9 of 22 that really have none. Its competing phases and elements may have used any of our builds. Put on one zero, their energies agreed within 0.13 meV per atom in nine of ten, but about one magnetic run in fifty ended in another state."}, "notes": ["The moments are spins alone, and a site's is that within a sphere whose radius is about 0.4 of its atom's shortest bond.", "A label such as Cr1 counts that element's sites, in the structure's order."], "caution": "Some of these results are doubtful; see the notes after them.", "structure": {"cell": {"a": 19.127, "b": 3.71, "c": 9.047, "beta": 105.6}, "sites": [["Cs", "2a", 0, 0, 0], ["Cr", "2d", 0, 0.5, 0.5], ["Cr", "4i", 0.1614, 0, 0.4882], ["V", "4i", 0.2122, 0, 0.8526], ["Se", "4i", 0.0764, 0, 0.6547], ["Se", "4i", 0.2593, 0, 0.3364], ["Se", "4i", 0.3359, 0, 0.012], ["Se", "4i", 0.4108, 0, 0.6637]], "relaxed_in": "r²SCAN", "starting_structure": "a calculated one, made by putting other elements into a structure from the Materials Project or the Crystallography Open Database and relaxing it with the learned potential PET-OMat"}, "values": {"magnetic_order": "antiferromagnetic", "kind_of_order_is_decided_in_this_method": false, "net_moment_μB_per_formula_unit": 0.0, "site_moments_μB": {"Cr1": [2.93, -2.93], "Cr2": [2.89, -2.89], "V": [1.83, -1.83], "Se1": [0.08, -0.08], "Se3": [0.12, -0.12], "Se4": [0.13, -0.13]}, "list_of_orders": [{"order": "parallel spins", "energy_meV_per_magnetic_atom": 0}, {"order": "the ground state's order (spins opposed in none of the V–V pairs at 3.25 Å, all of the Cr2–V pairs at 3.25 Å, none of the Cr1–Cr2 pairs at 3.62 Å, all of the Cr2–Cr2 pairs at 3.84 Å, all of the Cr1–V pairs at 4.81 Å and all of the Cr2–V pairs at 4.93 Å)", "energy_meV_per_magnetic_atom": 2.7}, {"order": "spins opposed in none of the V–V pairs at 3.25 Å, none of the Cr2–V pairs at 3.25 Å, none of the Cr1–Cr2 pairs at 3.62 Å, all of the Cr2–Cr2 pairs at 3.84 Å, none of the Cr1–V pairs at 4.81 Å and none of the Cr2–V pairs at 4.93 Å", "energy_meV_per_magnetic_atom": 8.9}, {"order": "Cr opposed to V (spins opposed in none of the V–V pairs at 3.25 Å, all of the Cr2–V pairs at 3.25 Å, none of the Cr1–Cr2 pairs at 3.62 Å, none of the Cr2–Cr2 pairs at 3.84 Å, all of the Cr1–V pairs at 4.81 Å and all of the Cr2–V pairs at 4.93 Å)", "energy_meV_per_magnetic_atom": 10.2}, {"order": "spins opposed in all of the V–V pairs at 3.25 Å, none of the Cr2–V pairs at 3.25 Å, none of the Cr1–Cr2 pairs at 3.62 Å, none of the Cr2–Cr2 pairs at 3.84 Å, none of the Cr1–V pairs at 4.81 Å and none of the Cr2–V pairs at 4.93 Å", "energy_meV_per_magnetic_atom": 59}]}, "ground_state": {"method": "r²SCAN", "program": "dft", "energy_above_hull_meV_per_atom": 0}, "notes_on_the_results": {"notes": ["By their coarse meshes of k-points, the list's energies can be several meV off.", "The magnetic order is undecided, since the lowest states are too close to rank with confidence. One of them has a net moment of 13.0 μB per formula unit, and the values are for another. Spins are opposed in all of the Cr2–V pairs at 3.18 Å and in none of the V–V pairs at 3.25 Å.", "This is the lowest state found from 28 collinear starts. The list's distances and energies, per Cr or V atom, are from rougher runs with fewer k-points, on the structure relaxed from parallel spins. With the two compared states relaxed and with the full k-points, this state lies 0.9 meV per Cr or V atom below parallel spins. The gap depends on the order: in r²SCAN and on the same k-points, another state, with a net moment of 13.0 μB per formula unit, has a gap that is 0.09 eV narrower. The list leaves out further states, from +23 up.", "Without a U, the gap in r²SCAN of a compound with moments on an open d shell can be several times too narrow."]}}